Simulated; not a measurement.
{"formula": "LaAgAl", "space_group": "C2/m", "property": "orbital make-up of the electronic states", "method": {"name": "r²SCAN, with Löwdin's projections of the states", "program": "our DFT code", "known_error": "In our tests on 61 crystals, our DFT code and VASP agreed within 0.05 eV on a centre and 1 point on a share nine times in ten, but another choice of orbitals often changes a share by 10 to 60% of itself, and typically moves a centre by 0.1 eV, or by 0.3 for an early metal's d and 0.7 for a metal's p."}, "notes": ["Our DFT code projects the states on free atoms' orbitals, made orthogonal by Löwdin's method, and our own script averages over energy, so counts and shares are approximate.", "A shell's centre is the mean energy of the middle 80% of its filled states, over all its element's atoms, and its marks are the means around their 10% and 90% points. Its count includes its share of the bonds, so a formally empty shell has one too.", "Energies are from the Fermi level, and states are counted down to −12 eV, or −17 for La 5d and Al 3p. A shell may have gaps between its marks, so its centre is a mean and needn't be a level. Weight in a distant band can pull a mark far out, and the centre too.", "Densities of states are of both spins, and are converged to about 5%, except beside narrow peaks and in dips. Those at the Fermi level are averaged over about 0.1 eV, so beside a steep edge they take in its tail.", "The rest of the states lies in shells that aren't named, such as most elements' outer s, or in no orbital, as between the atoms. Most metals' empty p shells aren't projected on, so their neighbours' counts and shares take in part of that weight.", "The d shell of La is wide enough to take in part of the neighbours' states, so its weight in the filled states and at the Fermi level can be too high.", "The f shell of La is empty in the free atom, so its count is mixed in from other states, and its weight in the filled states and at the Fermi level depends much on the projection."], "caution": "The crystal's structure or ground state is in some doubt; see the notes after the results.", "values": {"filled_shells": {"La 5d": {"electrons_per_atom": 2.2, "centre_eV": -1.9, "lower_mark_eV": -5.5, "upper_mark_eV": -0.2}, "La 4f": {"electrons_per_atom": 0.1, "centre_eV": -1.47, "lower_mark_eV": -5.1, "upper_mark_eV": -0.2}, "Ag 4d": {"electrons_per_atom": 9.7, "centre_eV": -5.1, "lower_mark_eV": -5.6, "upper_mark_eV": -4.4}, "Al 3p": {"electrons_per_atom": 2.3, "centre_eV": -1.89, "lower_mark_eV": -5.1, "upper_mark_eV": -0.3}}, "states_at_the_fermi_level_per_eV_per_atom": 0.66, "mean_states_per_eV_per_atom_in_ranges_from_the_fermi_level": {"−1.5 to 0 eV": 0.68, "−0.3 to 0 eV": 0.72, "0 to 0.3 eV": 0.66, "0 to 1.5 eV": 0.66}, "shares_at_the_fermi_level_percent": {"La 5d": 52, "Al 3p": 28, "La 4f": 5, "Ag 4d": 3, "the rest": 13}, "states_at_the_fermi_level_per_eV_per_atom_of_its_element": {"La 5d": 1.02, "La 4f": 0.092, "Ag 4d": 0.064, "Al 3p": 0.55}}, "structure": {"cell": {"a": 10.722, "b": 4.739, "c": 7.736, "beta": 131.96}, "sites": [["La", "4i", 0.0387, 0, 0.2992], ["Ag", "4i", 0.324, 0, 0.2672], ["Al", "4i", 0.3416, 0, 0.8959]], "relaxed_in": "r²SCAN", "starting_structure": "a calculated one from the Alexandria database"}, "ground_state": {"method": "r²SCAN", "program": "our DFT code", "energy_above_hull_meV_per_atom": 31, "magnetic_order": "none"}, "notes_on_the_results": {"notes": ["Within 1.5 eV of the Fermi level the density of states, per eV and atom and averaged over about 0.1 eV, is highest (0.84) at +0.80 eV. Within 1.5 eV of the Fermi level it is lowest (0.38) at the lower end of that range.", "The remaining notes are on the crystal's structure and ground state.", "The crystal lies 31 meV per atom above another structure of this formula, one built by analogy with a form of LaAuAl, in space group Imm2."]}, "run_times": {"this_property": ["Our DFT code, r²SCAN single point with density of states (6 atoms, 9×9×9 k-mesh, 16×16×16 k-mesh for the density of states): 51 s on 16 vCPUs (Intel Xeon)."]}}